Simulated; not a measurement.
{"material": "amorphous SiO₂/largely crystalline HfO₂ with an oxide layer of 75% Sn and 25% C", "family": "dipole layers between amorphous silica and largely crystalline hafnia", "design": {"dopant": "C", "codopant": "Sn", "share": 75}, "added_cations_1e14_per_cm2": {"C": 1.81, "Sn": 5.44}, "method": "Learned potentials made this structure. NEP89 quenched the two films, and PET-MAD relaxed them, and then, with every mass set to 25 u, melted the middle of the stack at 5000 K, held it at 3200 K for 4.5 ps, cooled it to 1400 K in 9 ps and then to 100 K, and relaxed it. r²SCAN at 500 eV (PAW, Γ point, dipole correction) then relaxed it for up to 12 steps, towards 0.12 eV/Å. Atoms tagged 0 stayed where the potentials put them, and those tagged 2 moved as one body. The undoped stacks' and crystalline oxides' values were calculated beforehand in the DFT code, with the same PAW files. A threshold shift is the vacuum step of a blank, which is the same stack with a layer of HfO₂, less this stack's. In trials with C alone, no chain of bonds joined the silica to the hafnia in 12 of 16 cells. The shift of such a cell is that of two separate faces with the oxide between them, and not of a bonded gate stack. About half of the carbon was free CO₂.", "check_against_measurements": "This method missed its check: for six elements, differences between mean shifts were 0.32 V off, where 0.25 was allowed and predicting no change gives 0.44. That supports a large change's direction, and not its size. The other quantities are unchecked. No measured shift was compared for C. No measured shift was compared for Sn.", "limits": "There is no silicon channel, gate metal or fixed charge, and the layer was put at the interface by hand. The potentials have no explicit long-range electrostatics. PET-MAD's energies favour large dipoles more than r²SCAN's do, so it probably exaggerates differences between layers. The slab's free faces can set its gap. The melt's height is fixed by an assumed volume for each oxide, which the added thickness mostly repeats.", "note": "This is one small glass. Its step scatters from glass to glass by 0.6 to 1.2 V, depending on the layer, so only the mean of many is a prediction. A state's shares are as the DFT code divides it among the atoms, and another division would give other shares.", "zero_of_the_shifts": "The blank only adds HfO₂ to HfO₂, which should shift nothing, yet its vacuum step lies 0.26 ± 0.05 V from that of the stack with no layer, for an unknown cause. So the zero of these shifts is unsure by about that much, and those from the blank were mostly more negative than the measured ones. This layer's mean shift is negative from the blank and positive from the stack with no layer, so the calculation doesn't show which way it moves a threshold.", "threshold_shift_of_all_cells_V": {"mean": -0.036, "standard_error": 0.083, "cells": 109, "mean_from_the_stack_with_no_layer": 0.243}, "r2SCAN": {"vacuum_step_hafnia_less_silica_eV": -2.054, "slab_gap_eV": 3.248, "highest_filled_state_shares": {"O": 0.96, "Si": 0.03, "Hf": 0.0, "C": 0.0, "Sn": 0.01}, "lowest_empty_state_shares": {"O": 0.59, "Si": 0.03, "Hf": 0.04, "C": 0.01, "Sn": 0.34}, "threshold_shift_V": 0.224, "largest_force_left_eV_per_angstrom": 0.295, "dopants": {"C": {"effective_coordination_number": 2.49, "oxygen_bond_angstrom": 1.223, "share_of_its_oxygens_on_Si": 0.0, "share_of_its_oxygens_on_Hf": 0.2}, "Sn": {"effective_coordination_number": 4.62, "oxygen_bond_angstrom": 1.995, "share_of_its_oxygens_on_Si": 0.29, "share_of_its_oxygens_on_Hf": 0.58}}, "Si_O_Si_bridges": 44, "oxygens_on_one_Si": 8, "O_O_bonds": 0}, "structure_from_the_learned_potentials": {"cell_angstrom": [10.5, 10.5, 29.0], "elements": "O O Si O O Si O O O O Si Si O Si O O Si Si Si O Si O O O Si Si O O O O Si Si O O O O Si O O O O O Si O Si Si O Si O O O O Si O O O O O O O O Si O Si Si Si O O Si O O O O O Hf O O O O O O Hf Hf Hf Hf O Hf Hf O O O O O O O Hf O Hf O O O O O O Hf O Hf Hf O O Hf O Hf O O O O O Hf Hf Hf O O Hf O O O Hf O O O Hf Hf O O Hf O O O O Hf Hf O O C O O Sn O Sn O O O O O O O O Sn O O Sn O Sn O Sn C O", "tags": "100111001101111001110010100101000110100000010100001100010110011111110101211221212111122111112222212112211222112221221111111122221112212212112222111111111111111111111111", "positions_angstrom": [[9.205, 8.12, 11.346], [4.109, 6.675, 7.141], [1.584, 4.051, 7.664], [3.195, 4.819, 17.921], [6.957, 4.403, 10.846], [1.832, 2.991, 10.306], [2.352, 7.379, 5.388], [8.678, 5.124, 7.281], [2.44, 3.521, 11.726], [8.775, 3.374, 9.345], [1.629, 8.667, 6.108], [8.527, 4.051, 10.778], [3.443, 8.276, 15.48], [1.421, 8.87, 9.262], [5.208, 10.221, 13.021], [1.655, 8.47, 7.734], [7.398, 9.168, 8.197], [1.507, 0.295, 13.402], [9.202, 9.526, 10.53], [4.384, 4.975, 12.869], [3.836, 0.393, 5.966], [2.869, 3.189, 7.196], [0.897, 9.441, 12.753], [0.127, 3.354, 7.5], [4.652, 6.54, 12.456], [7.943, 5.652, 5.917], [7.91, 9.407, 5.097], [2.594, 9.927, 9.536], [6.96, 10.434, 7.277], [1.581, 7.602, 10.244], [5.672, 6.67, 7.56], [6.789, 10.482, 5.656], [5.194, 10.15, 5.416], [2.849, 2.009, 9.55], [3.387, 7.508, 12.576], [5.534, 3.272, 6.322], [9.24, 6.616, 11.988], [0.074, 8.82, 5.62], [6.182, 8.06, 8.256], [6.534, 6.389, 6.229], [7.602, 4.289, 5.045], [2.514, 9.981, 5.714], [3.943, 3.288, 5.966], [4.673, 0.491, 10.452], [9.007, 8.393, 5.823], [4.374, 0.754, 12.06], [3.984, 0.674, 7.571], [2.973, 6.073, 6.135], [8.116, 2.613, 6.948], [3.692, 1.853, 5.212], [0.501, 2.144, 10.618], [1.643, 4.238, 9.292], [9.042, 3.619, 7.795], [3.614, 4.779, 5.312], [7.008, 1.477, 5.012], [5.379, 6.513, 11.0], [8.846, 6.849, 5.27], [0.138, 6.487, 12.816], [8.952, 2.981, 11.931], [8.65, 8.45, 7.421], [5.913, 5.393, 8.529], [3.586, 0.637, 9.194], [9.19, 0.363, 11.432], [9.988, 1.72, 11.812], [4.042, 3.695, 11.881], [5.731, 5.148, 10.128], [9.31, 5.466, 10.835], [4.505, 4.135, 10.384], [7.038, 2.917, 5.782], [7.828, 9.59, 9.67], [1.665, 5.462, 6.886], [4.751, 2.327, 12.375], [0.445, 6.026, 23.982], [10.081, 2.006, 16.931], [4.853, 5.817, 17.981], [8.085, 7.767, 21.973], [5.364, 0.772, 22.168], [1.434, 7.781, 18.091], [8.129, 2.516, 23.928], [2.006, 6.294, 20.1], [0.439, 2.526, 23.987], [1.912, 9.154, 16.378], [0.348, 6.214, 18.841], [7.923, 5.396, 17.541], [10.04, 3.146, 18.534], [0.438, 9.529, 23.988], [6.837, 4.267, 23.555], [2.68, 8.142, 19.716], [5.234, 0.822, 18.96], [10.394, 9.856, 17.224], [4.054, 9.53, 20.394], [6.063, 4.244, 18.234], [8.085, 4.265, 21.97], [8.129, 9.512, 23.934], [5.364, 4.272, 22.165], [1.587, 7.777, 23.559], [0.114, 0.774, 22.171], [10.478, 0.166, 19.097], [2.835, 7.783, 21.972], [6.538, 2.466, 20.539], [8.498, 9.623, 15.225], [8.085, 0.764, 21.975], [5.364, 7.775, 22.167], [9.328, 1.759, 19.927], [3.126, 0.781, 19.712], [0.112, 7.777, 22.172], [4.249, 2.522, 22.454], [6.835, 7.767, 23.558], [3.145, 10.035, 17.933], [7.862, 3.715, 16.271], [1.585, 0.777, 23.562], [8.134, 6.011, 23.928], [9.5, 2.521, 22.457], [6.097, 6.071, 16.35], [5.688, 2.52, 23.982], [2.88, 9.528, 23.933], [7.943, 6.339, 12.866], [0.706, 7.905, 15.423], [6.574, 4.326, 20.158], [5.194, 9.544, 18.113], [2.821, 4.346, 19.818], [3.75, 2.611, 20.331], [9.212, 9.525, 20.29], [7.267, 0.779, 19.87], [2.836, 4.275, 21.969], [2.885, 6.027, 23.923], [2.883, 2.53, 23.931], [9.502, 6.021, 22.456], [1.885, 0.106, 14.953], [7.939, 0.552, 18.021], [4.604, 5.466, 20.173], [9.498, 9.524, 22.46], [6.834, 0.767, 23.559], [9.981, 5.001, 17.476], [5.692, 6.02, 23.979], [4.252, 6.024, 22.451], [8.356, 4.103, 19.13], [0.114, 4.272, 22.171], [9.502, 6.397, 20.325], [6.668, 9.231, 19.572], [1.59, 4.274, 23.557], [4.248, 9.524, 22.458], [5.687, 9.52, 23.986], [2.835, 0.781, 21.976], [7.49, 3.213, 15.176], [10.476, 9.559, 9.529], [2.81, 0.63, 12.468], [8.745, 0.776, 16.244], [0.845, 4.26, 19.494], [1.491, 7.705, 12.193], [1.484, 9.764, 20.041], [0.344, 1.435, 13.167], [9.035, 7.407, 18.016], [6.983, 3.949, 14.235], [4.315, 7.705, 18.477], [1.371, 1.657, 19.03], [2.216, 3.256, 15.009], [5.583, 7.206, 13.693], [4.949, 9.042, 14.567], [5.829, 9.577, 16.219], [4.431, 3.366, 15.683], [9.457, 8.175, 16.165], [7.625, 1.954, 14.945], [7.012, 5.974, 14.541], [8.533, 6.451, 15.684], [8.091, 7.853, 19.853], [3.316, 3.312, 15.36], [6.91, 6.369, 19.157]]}, "structure_after_r2SCAN": {"cell_angstrom": [10.5, 10.5, 29.0], "elements": "O O Si O O Si O O O O Si Si O Si O O Si Si Si O Si O O O Si Si O O O O Si Si O O O O Si O O O O O Si O Si Si O Si O O O O Si O O O O O O O O Si O Si Si Si O O Si O O O O O Hf O O O O O O Hf Hf Hf Hf O Hf Hf O O O O O O O Hf O Hf O O O O O O Hf O Hf Hf O O Hf O Hf O O O O O Hf Hf Hf O O Hf O O O Hf O O O Hf Hf O O Hf O O O O Hf Hf O O C O O Sn O Sn O O O O O O O O Sn O O Sn O Sn O Sn C O", "tags": "100111001101111001110010100101000110100000010100001100010110011111110101211221212111122111112222212112211222112221221111111122221112212212112222111111111111111111111111", "positions_angstrom": [[9.318, 8.208, 11.222], [4.109, 6.675, 7.141], [1.584, 4.051, 7.664], [3.63, 4.944, 17.472], [7.012, 4.478, 10.83], [1.887, 3.032, 10.288], [2.352, 7.379, 5.388], [8.678, 5.124, 7.281], [2.488, 3.562, 11.715], [8.742, 3.312, 9.326], [1.629, 8.667, 6.108], [8.573, 4.111, 10.701], [3.876, 8.351, 15.239], [1.476, 8.895, 9.29], [5.39, 10.346, 12.816], [1.655, 8.47, 7.734], [7.398, 9.168, 8.197], [1.643, 0.461, 13.205], [9.282, 9.636, 10.446], [4.438, 5.063, 12.835], [3.836, 0.393, 5.966], [2.869, 3.189, 7.196], [0.962, 9.667, 12.528], [0.127, 3.354, 7.5], [4.692, 6.615, 12.366], [7.943, 5.652, 5.917], [7.91, 9.407, 5.097], [2.701, 9.911, 9.537], [6.96, 10.434, 7.277], [1.558, 7.721, 10.392], [5.672, 6.67, 7.56], [6.789, 10.482, 5.656], [5.194, 10.15, 5.416], [2.869, 2.022, 9.537], [3.471, 7.615, 12.544], [5.534, 3.272, 6.322], [9.386, 6.662, 11.69], [0.074, 8.82, 5.62], [6.182, 8.06, 8.256], [6.534, 6.389, 6.229], [7.602, 4.289, 5.045], [2.514, 9.981, 5.714], [3.943, 3.288, 5.966], [4.804, 0.616, 10.33], [9.007, 8.393, 5.823], [4.512, 0.884, 11.919], [3.984, 0.674, 7.571], [2.973, 6.073, 6.135], [8.116, 2.613, 6.948], [3.692, 1.853, 5.212], [0.542, 2.205, 10.577], [1.685, 4.273, 9.279], [9.042, 3.619, 7.795], [3.614, 4.779, 5.312], [7.008, 1.477, 5.012], [5.367, 6.56, 10.899], [8.846, 6.849, 5.27], [0.172, 6.478, 12.654], [9.027, 3.103, 11.903], [8.65, 8.45, 7.421], [5.913, 5.393, 8.529], [3.622, 0.661, 9.169], [9.227, 0.459, 11.389], [10.027, 1.815, 11.764], [4.084, 3.769, 11.871], [5.758, 5.17, 10.109], [9.432, 5.485, 10.565], [4.543, 4.153, 10.366], [7.038, 2.917, 5.782], [7.872, 9.648, 9.64], [1.665, 5.462, 6.886], [4.855, 2.432, 12.352], [0.896, 6.177, 23.506], [10.491, 1.86, 16.621], [5.265, 5.964, 17.599], [8.536, 7.918, 21.498], [5.816, 0.923, 21.693], [1.881, 7.839, 17.6], [8.58, 2.666, 23.452], [2.407, 6.414, 19.658], [0.89, 2.677, 23.512], [2.34, 9.241, 16.037], [0.782, 6.3, 18.367], [8.351, 5.523, 17.098], [10.48, 3.27, 18.031], [0.889, 9.68, 23.513], [7.288, 4.418, 23.079], [3.075, 8.274, 19.288], [5.674, 0.953, 18.54], [10.79, 9.788, 16.742], [4.46, 9.673, 19.917], [6.516, 4.395, 17.791], [8.536, 4.415, 21.494], [8.58, 9.663, 23.458], [5.815, 4.423, 21.689], [2.038, 7.928, 23.084], [0.566, 0.925, 21.696], [10.862, 0.324, 18.528], [3.286, 7.934, 21.497], [6.989, 2.603, 20.091], [8.924, 9.637, 14.716], [8.536, 0.914, 21.5], [5.815, 7.926, 21.691], [9.731, 1.891, 19.417], [3.537, 0.934, 19.23], [0.563, 7.927, 21.697], [4.7, 2.673, 21.978], [7.286, 7.918, 23.082], [3.589, 10.189, 17.457], [8.363, 3.77, 15.864], [2.036, 0.928, 23.087], [8.585, 6.162, 23.452], [9.951, 2.672, 21.981], [6.523, 6.225, 15.995], [6.139, 2.671, 23.506], [3.332, 9.679, 23.457], [8.01, 6.352, 12.451], [1.195, 7.994, 14.758], [7.034, 4.452, 19.713], [5.635, 9.663, 17.751], [3.235, 4.472, 19.366], [4.177, 2.754, 19.859], [9.648, 9.682, 19.795], [7.707, 0.908, 19.427], [3.287, 4.426, 21.493], [3.337, 6.178, 23.448], [3.334, 2.681, 23.455], [9.953, 6.172, 21.98], [2.154, 0.236, 14.712], [8.337, 0.543, 17.566], [5.024, 5.6, 19.72], [9.949, 9.674, 21.984], [7.285, 0.918, 23.084], [10.44, 5.083, 16.976], [6.143, 6.171, 23.503], [4.704, 6.174, 21.975], [8.822, 4.251, 18.677], [0.565, 4.422, 21.695], [9.96, 6.555, 19.854], [7.089, 9.35, 19.216], [2.041, 4.425, 23.082], [4.699, 9.675, 21.982], [6.138, 9.671, 23.51], [3.286, 0.932, 21.5], [7.813, 3.258, 14.847], [10.556, 9.697, 9.456], [2.936, 0.767, 12.27], [9.104, 0.768, 15.772], [1.264, 4.364, 19.04], [1.528, 7.828, 12.412], [1.877, 9.899, 19.488], [0.422, 1.573, 13.123], [9.463, 7.464, 17.503], [7.115, 3.972, 14.021], [4.712, 7.845, 18.078], [1.792, 1.803, 18.542], [2.66, 3.215, 14.922], [5.788, 7.271, 13.463], [5.35, 9.114, 14.295], [6.34, 9.639, 15.872], [4.743, 2.553, 15.723], [9.927, 8.182, 15.605], [7.946, 2.0, 14.589], [7.282, 6.01, 14.175], [8.922, 6.496, 15.186], [8.555, 7.999, 19.372], [3.698, 2.888, 15.329], [7.358, 6.52, 18.734]]}, "run_times": ["melt and quench of 2 cells with the learned potential PET-MAD, 64 runs (168 atoms): 2,251 to 5,944 s each on 4 vCPUs (AMD EPYC, Intel Xeon).", "r²SCAN relaxation, 119 runs (168 atoms): 182 to 920 s each on 16 vCPUs (AMD EPYC, Intel Xeon).", "HSE06 single point, 4 runs (168 atoms): 528 to 928 s each on 16 vCPUs (AMD EPYC, Intel Xeon)."]}